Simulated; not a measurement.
{"series": "Knocking Ti, kicked with one shared ligand, off bare TiN(100), along the normal, after a modification (4 in the cell, or 5.6 per nm²)", "what_changes": "the modifier, and with it the site", "about": "These values are gathered from the members' own records, and the series may have further members that aren't given here. A pair of members is compared in the methods that have both. The methods disagree on it if two put it in opposite orders, each by more than any stated margin, and it's otherwise too close to tell if one is within that margin. Signs are counted likewise. A percentage is null where the mean size is within the margin. Agreement between methods doesn't show that they're right.", "quantities": [{"quantity": "the least kick that takes it off, in eV", "methods_and_checks": ["Molecular dynamics in r²SCAN in VASP, on few k-points, with each threshold found to within 3%. Where surfaces are compared, each has one site, chosen for its few bonds to the host, and beside a foreign atom if any is. It needn't be the easiest site. A group's atoms all get the same velocity, and the threshold for a recoil of just one of them could be quite different. A sample was searched again in other functionals. Three thresholds in r²SCAN were checked against electron-beam damage. A threshold's largest part is the energy to free an atom, which was checked by 24 elements' cohesive energies, without zero-point or spin–orbit terms. In r²SCAN those are a mean of 0.36 eV (6%) off, and the differences between elements 0.51 eV (25%), of which 94% have the right sign. The three thresholds meet the marks that were set beforehand, and those differences miss theirs, of 20%. Neither check has a surface of this sort, so it's unchecked."], "members": [{"member": "N replaced by 2 O: TiO from atom 53, with 5 bonds to N, O and Ti", "r²SCAN": 13.1}, {"member": "N replaced by O: TiO from atom 40, with 8 bonds to N, O and Ti", "r²SCAN": 10.9}, {"member": "added H: TiH from atom 52, with 7 bonds to N and Ti", "note": "TiH leaves.", "r²SCAN": 8.66}]}, {"quantity": "the frozen removal energy, in eV", "methods_and_checks": ["In VASP, on few k-points. The energy to take the kicked atoms far away with every atom frozen, theirs and the slab's, as single points on the r²SCAN structure. The slab and the free atoms are each neutral, and each the lowest that a few starting spins led to. The other methods start from r²SCAN's electronic states, and only rVV10 has long-range dispersion. Nothing relaxes, so it's more than a desorption energy. It can't be measured."], "members": [{"member": "N replaced by 2 O: TiO from atom 53, with 5 bonds to N, O and Ti", "r²SCAN": 12.8, "r²SCAN+rVV10": 13.12, "PBEsol": 13.03, "RPBE": 10.95}, {"member": "N replaced by O: TiO from atom 40, with 8 bonds to N, O and Ti", "r²SCAN": 11.72, "r²SCAN+rVV10": 12.13, "PBEsol": 12.55, "RPBE": 10.16}, {"member": "added H: TiH from atom 52, with 7 bonds to N and Ti", "r²SCAN": 8.78, "r²SCAN+rVV10": 9.13, "PBEsol": 10.25, "RPBE": 8.05}], "agreement": {"margin": 0.1, "all methods": {"on_each_member's_sign": {"agree": 3, "disagree": 0}, "on_each_pair's_order": {"agree": 3, "disagree": 0}}, "r²SCAN+rVV10 against r²SCAN": {"on_each_member's_sign": {"agree": 3, "disagree": 0}, "on_each_pair's_order": {"agree": 3, "disagree": 0}, "mean_difference": 0.36, "mean_absolute_difference_as_percent_of_the_mean_size": 3.2, "mean_absolute_difference_in_changes_between_members_as_percent_of_their_mean_size": 2.2}, "PBEsol against r²SCAN": {"on_each_member's_sign": {"agree": 3, "disagree": 0}, "on_each_pair's_order": {"agree": 3, "disagree": 0}, "mean_difference": 0.843, "mean_absolute_difference_as_percent_of_the_mean_size": 7.6, "mean_absolute_difference_in_changes_between_members_as_percent_of_their_mean_size": 30.8}, "RPBE against r²SCAN": {"on_each_member's_sign": {"agree": 3, "disagree": 0}, "on_each_pair's_order": {"agree": 3, "disagree": 0}, "mean_difference": -1.38, "mean_absolute_difference_as_percent_of_the_mean_size": 12.4, "mean_absolute_difference_in_changes_between_members_as_percent_of_their_mean_size": 27.9}}}]}